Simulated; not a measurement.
{"material": "amorphous SiO₂/largely crystalline HfO₂ with an oxide layer of 75% Sm and 25% Zr", "family": "dipole layers between amorphous silica and largely crystalline hafnia", "design": {"dopant": "Zr", "codopant": "Sm", "share": 75}, "added_cations_1e14_per_cm2": {"Sm": 5.44, "Zr": 1.81}, "method": "Learned potentials made this structure. NEP89 quenched the two films, and PET-MAD relaxed them, and then, with every mass set to 25 u, melted the middle of the stack at 5000 K, held it at 3200 K for 4.5 ps, cooled it to 1400 K in 9 ps and then to 100 K, and relaxed it. r²SCAN in our DFT code at 500 eV (PAW, Γ point, dipole correction) then relaxed it for up to 12 steps, towards 0.12 eV/Å. Atoms tagged 0 stayed where the potentials put them, and those tagged 2 moved as one body. The undoped stacks' and crystalline oxides' values were calculated beforehand in our DFT code, with the same PAW files. A threshold shift is the vacuum step of a blank, which is the same stack with a layer of HfO₂, less this stack's. The learned potential is poor for open 4f shells, so it melted Y in place of Sm, and only the DFT relaxation tells the two apart. There Sm is trivalent, with its 4f electrons held in the core, so their levels are left out of the gap.", "check_against_measurements": "This method missed its check: for six elements, differences between mean shifts were 0.32 V off, where 0.25 was allowed and predicting no change gives 0.44. That supports a large change's direction, and not its size. The other quantities are unchecked. No measured shift was compared for Sm. No measured shift was compared for Zr.", "limits": "There is no silicon channel, gate metal or fixed charge, and the layer was put at the interface by hand. The potentials have no explicit long-range electrostatics. PET-MAD's energies favour large dipoles more than r²SCAN's do, so it probably exaggerates differences between layers. The slab's free faces can set its gap. The melt's height is fixed by an assumed volume for each oxide, which the added thickness mostly repeats.", "note": "This is one small glass. Its step scatters from glass to glass by 0.6 to 1.2 V, depending on the layer, so only the mean of many is a prediction. A state's shares are as our DFT code divides it among the atoms, and another division would give other shares.", "caution": "Some of these results are doubtful; see the notes after them.", "zero_of_the_shifts": "The blank only adds HfO₂ to HfO₂, which should shift nothing, yet its vacuum step lies 0.26 ± 0.05 V from that of the stack with no layer, for an unknown cause. So the zero of these shifts is unsure by about that much, and those from the blank were mostly more negative than the measured ones.", "threshold_shift_of_all_cells_V": {"mean": -0.406, "standard_error": 0.067, "cells": 128, "mean_from_the_stack_with_no_layer": -0.142}, "r2SCAN": {"vacuum_step_hafnia_less_silica_eV": -1.935, "slab_gap_eV": 3.715, "highest_filled_state_shares": {"Si": 0.02, "O": 0.93, "Hf": 0.0, "Zr": 0.0, "Sm": 0.05}, "lowest_empty_state_shares": {"Si": 0.0, "O": 0.39, "Hf": 0.61, "Zr": 0.0, "Sm": 0.0}, "threshold_shift_V": 0.516, "largest_force_left_eV_per_angstrom": 0.049, "dopants": {"Sm": {"effective_coordination_number": 5.25, "oxygen_bond_angstrom": 2.305, "share_of_its_oxygens_on_Si": 0.48, "share_of_its_oxygens_on_Hf": 0.38}, "Zr": {"effective_coordination_number": 5.31, "oxygen_bond_angstrom": 2.111, "share_of_its_oxygens_on_Si": 0.17, "share_of_its_oxygens_on_Hf": 0.58}}, "Si_O_Si_bridges": 39, "oxygens_on_one_Si": 19, "O_O_bonds": 0}, "structure_from_the_learned_potentials": {"cell_angstrom": [10.5, 10.5, 29.0], "elements": "Si O O Si Si Si Si O O Si Si O Si O O O O O O Si O O Si O O O O Si O Si O Si O O O O O O Si O O O Si O Si O Si Si O Si O Si Si O O Si O O O O O O O Si O Si O O O O O O O O O Hf Hf Hf O O O Hf O Hf O Hf O Hf Hf Hf O O O Hf O O Hf Hf O O Hf Hf O O O Hf O O Hf O O Hf O O O O O Hf Hf O O Hf O O Hf O O Hf Hf O O O O O O O O O O O Hf O O O O O Zr Sm O Sm O O O Sm O O O Sm O O O O Sm Sm Zr", "tags": "000110000011010101110110011001011111011101001111100011011110010010101010121212222212222122112112112121211122111211212122112212222111211211211122111111111111111111111", "positions_angstrom": [[0.76, 0.581, 5.804], [4.452, 4.374, 7.97], [8.65, 3.185, 6.693], [2.432, 4.253, 15.02], [9.853, 5.181, 10.312], [4.683, 7.5, 6.503], [5.706, 1.906, 5.896], [0.191, 9.733, 6.511], [2.17, 0.05, 5.152], [8.631, 1.666, 6.104], [6.183, 7.042, 10.424], [2.706, 5.762, 9.296], [9.533, 9.768, 7.653], [8.771, 2.847, 14.988], [4.379, 6.017, 5.891], [0.526, 4.568, 11.302], [1.183, 1.844, 6.729], [1.372, 1.175, 10.381], [7.202, 5.803, 13.711], [6.174, 2.166, 19.068], [5.341, 3.475, 5.632], [5.772, 10.216, 9.287], [7.292, 5.022, 12.274], [3.704, 10.429, 7.406], [3.813, 7.754, 7.859], [6.738, 8.432, 11.054], [10.291, 6.763, 10.099], [9.352, 4.511, 7.297], [2.787, 3.875, 5.993], [1.075, 5.454, 12.575], [4.206, 8.718, 5.513], [8.813, 3.525, 16.44], [10.031, 10.157, 9.206], [6.961, 3.5, 12.724], [2.452, 10.124, 13.999], [6.542, 0.418, 11.922], [7.197, 1.58, 5.354], [6.15, 5.746, 11.374], [3.242, 4.264, 9.113], [8.575, 5.098, 11.292], [8.646, 0.603, 7.346], [3.301, 3.518, 10.548], [1.56, 3.396, 6.941], [2.054, 3.38, 8.486], [3.315, 7.257, 9.281], [5.047, 9.226, 14.969], [0.94, 7.745, 10.786], [2.815, 1.924, 10.695], [0.43, 9.17, 11.364], [7.62, 7.162, 7.652], [9.89, 1.242, 5.111], [4.726, 0.668, 8.437], [5.857, 9.832, 10.901], [2.956, 1.711, 12.302], [8.622, 8.436, 7.649], [0.115, 0.143, 10.684], [7.092, 6.736, 9.114], [3.845, 1.32, 9.604], [1.707, 2.786, 15.254], [9.582, 4.357, 8.893], [0.354, 4.46, 6.662], [1.633, 6.858, 11.965], [4.675, 0.869, 5.177], [4.265, 4.461, 6.346], [9.875, 0.89, 11.99], [3.661, 10.243, 5.781], [2.077, 8.177, 9.717], [8.454, 5.859, 7.068], [4.622, 7.268, 10.174], [5.608, 1.663, 7.513], [6.41, 1.376, 17.672], [6.298, 7.531, 6.765], [9.473, 2.774, 17.77], [6.572, 1.498, 23.887], [7.579, 1.345, 19.803], [5.134, 1.497, 22.361], [3.547, 10.173, 19.561], [10.389, 4.993, 22.357], [6.246, 10.246, 22.074], [9.017, 4.992, 23.825], [3.72, 6.753, 21.882], [10.384, 1.497, 22.358], [4.765, 5.041, 20.204], [5.131, 8.499, 22.367], [3.718, 10.25, 21.879], [7.719, 10.246, 23.459], [8.978, 3.237, 21.874], [3.444, 6.7, 19.811], [7.722, 6.745, 23.459], [7.722, 3.242, 23.457], [2.366, 8.568, 19.963], [10.058, 6.884, 18.161], [3.761, 8.502, 23.839], [8.872, 6.877, 19.762], [0.464, 0.499, 15.748], [8.972, 6.747, 21.875], [0.901, 8.476, 18.491], [8.852, 10.308, 19.816], [1.32, 8.498, 23.886], [7.252, 3.917, 16.758], [2.469, 6.747, 23.464], [8.963, 3.018, 19.709], [6.255, 3.246, 22.066], [10.134, 1.437, 20.237], [9.878, 4.924, 19.925], [0.963, 5.145, 18.168], [1.006, 3.245, 22.066], [6.578, 4.993, 23.887], [9.46, 9.657, 16.07], [2.074, 6.81, 18.2], [4.86, 3.256, 18.317], [2.471, 3.245, 23.46], [5.041, 1.564, 20.159], [2.173, 5.004, 19.902], [0.998, 6.747, 22.073], [4.904, 8.485, 20.26], [0.996, 10.248, 22.073], [5.949, 5.034, 18.026], [2.467, 10.248, 23.463], [9.013, 8.497, 23.829], [4.716, 6.747, 18.256], [6.08, 8.243, 18.551], [3.762, 1.498, 23.835], [3.727, 3.244, 21.878], [3.38, 3.315, 19.69], [6.247, 6.748, 22.076], [1.325, 4.994, 23.886], [10.383, 8.498, 22.359], [5.138, 4.994, 22.362], [9.704, 4.926, 16.551], [7.044, 3.603, 19.33], [7.233, 6.361, 18.819], [8.968, 10.248, 21.872], [9.719, 9.834, 18.043], [8.901, 7.849, 15.24], [6.573, 8.496, 23.889], [7.659, 8.661, 19.789], [1.662, 5.407, 15.963], [1.32, 1.5, 23.888], [4.729, 9.69, 17.968], [10.374, 6.509, 15.482], [7.064, 8.949, 16.915], [3.766, 4.996, 23.831], [9.012, 1.492, 23.832], [5.973, 5.984, 16.199], [2.605, 1.462, 19.317], [6.009, 0.238, 16.144], [7.866, 1.506, 13.291], [3.567, 0.904, 16.258], [2.926, 9.269, 15.86], [0.78, 8.265, 16.2], [2.064, 10.004, 17.87], [10.43, 5.907, 13.64], [6.713, 7.556, 15.031], [5.902, 1.592, 14.587], [2.014, 3.453, 17.94], [2.145, 4.61, 13.43], [1.158, 1.25, 13.653], [7.982, 0.055, 15.085], [4.002, 4.177, 15.229], [10.181, 8.517, 20.231], [4.396, 9.634, 11.521], [6.089, 4.008, 14.837], [4.428, 0.329, 13.227], [1.934, 1.549, 17.059]]}, "structure_after_r2SCAN": {"cell_angstrom": [10.5, 10.5, 29.0], "elements": "Si O O Si Si Si Si O O Si Si O Si O O O O O O Si O O Si O O O O Si O Si O Si O O O O O O Si O O O Si O Si O Si Si O Si O Si Si O O Si O O O O O O O Si O Si O O O O O O O O O Hf Hf Hf O O O Hf O Hf O Hf O Hf Hf Hf O O O Hf O O Hf Hf O O Hf Hf O O O Hf O O Hf O O Hf O O O O O Hf Hf O O Hf O O Hf O O Hf Hf O O O O O O O O O O O Hf O O O O O Zr Sm O Sm O O O Sm O O O Sm O O O O Sm Sm Zr", "tags": "000110000011010101110110011001011111011101001111100011011110010010101010121212222212222122112112112121211122111211212122112212222111211211211122111111111111111111111", "positions_angstrom": [[0.76, 0.581, 5.804], [4.452, 4.374, 7.97], [8.65, 3.185, 6.693], [2.517, 4.124, 14.918], [9.944, 5.159, 10.274], [4.683, 7.5, 6.503], [5.706, 1.906, 5.896], [0.191, 9.733, 6.511], [2.17, 0.05, 5.152], [8.631, 1.666, 6.104], [6.164, 6.918, 10.382], [2.614, 5.763, 9.2], [9.533, 9.768, 7.653], [9.072, 2.579, 14.78], [4.379, 6.017, 5.891], [0.641, 4.524, 11.212], [1.183, 1.844, 6.729], [1.441, 1.146, 10.32], [7.366, 5.566, 13.572], [6.337, 1.92, 18.858], [5.341, 3.475, 5.632], [5.751, 10.113, 9.177], [7.367, 4.85, 12.124], [3.704, 10.429, 7.406], [3.813, 7.754, 7.859], [6.683, 8.316, 11.016], [10.339, 6.753, 10.108], [9.352, 4.511, 7.297], [2.787, 3.875, 5.993], [1.18, 5.373, 12.511], [4.206, 8.718, 5.513], [8.989, 3.236, 16.243], [10.088, 10.114, 9.16], [6.992, 3.325, 12.481], [2.42, 9.963, 13.797], [6.5, 0.304, 11.744], [7.197, 1.58, 5.354], [6.197, 5.61, 11.306], [3.233, 4.288, 9.088], [8.671, 5.021, 11.228], [8.646, 0.603, 7.346], [3.33, 3.558, 10.524], [1.56, 3.396, 6.941], [2.054, 3.38, 8.486], [3.298, 7.224, 9.254], [5.158, 9.069, 14.751], [0.988, 7.725, 10.797], [2.844, 1.964, 10.661], [0.469, 9.156, 11.352], [7.62, 7.162, 7.652], [9.89, 1.242, 5.111], [4.726, 0.668, 8.437], [5.804, 9.706, 10.775], [2.958, 1.76, 12.262], [8.622, 8.436, 7.649], [0.193, 0.103, 10.593], [7.09, 6.674, 9.085], [3.929, 1.349, 9.635], [1.809, 2.657, 15.141], [9.582, 4.357, 8.893], [0.354, 4.46, 6.662], [1.692, 6.828, 11.967], [4.675, 0.869, 5.177], [4.265, 4.461, 6.346], [9.88, 0.862, 11.805], [3.661, 10.243, 5.781], [2.107, 8.179, 9.727], [8.454, 5.859, 7.068], [4.592, 7.069, 10.158], [5.608, 1.663, 7.513], [6.608, 1.127, 17.476], [6.298, 7.531, 6.765], [9.621, 2.443, 17.558], [6.743, 1.222, 23.65], [7.728, 1.1, 19.625], [5.304, 1.221, 22.125], [3.714, 9.926, 19.329], [10.56, 4.717, 22.12], [6.417, 9.97, 21.838], [9.187, 4.716, 23.589], [3.891, 6.477, 21.645], [10.555, 1.221, 22.122], [4.943, 4.778, 19.969], [5.302, 8.223, 22.13], [3.889, 9.974, 21.642], [7.89, 9.97, 23.223], [9.149, 2.961, 21.637], [3.598, 6.464, 19.586], [7.893, 6.469, 23.223], [7.893, 2.966, 23.221], [2.53, 8.332, 19.76], [10.182, 6.645, 17.908], [3.931, 8.226, 23.602], [9.027, 6.621, 19.529], [0.57, 0.311, 15.67], [9.143, 6.471, 21.638], [1.049, 8.252, 18.29], [8.975, 10.053, 19.602], [1.491, 8.222, 23.65], [7.427, 3.637, 16.545], [2.64, 6.471, 23.227], [9.125, 2.747, 19.483], [6.426, 2.97, 21.829], [10.287, 1.161, 20.01], [10.052, 4.662, 19.693], [1.115, 4.894, 18.003], [1.176, 2.969, 21.83], [6.748, 4.717, 23.65], [9.541, 9.453, 15.903], [2.201, 6.577, 18.035], [5.038, 2.981, 18.099], [2.642, 2.969, 23.224], [5.207, 1.291, 19.935], [2.35, 4.758, 19.719], [1.169, 6.471, 21.837], [5.077, 8.214, 20.023], [1.167, 9.972, 21.836], [6.114, 4.783, 17.825], [2.638, 9.972, 23.226], [9.183, 8.221, 23.593], [4.851, 6.484, 18.031], [6.237, 7.971, 18.309], [3.933, 1.222, 23.599], [3.898, 2.968, 21.641], [3.549, 3.072, 19.466], [6.418, 6.472, 21.839], [1.496, 4.718, 23.65], [10.554, 8.222, 22.122], [5.309, 4.718, 22.126], [9.846, 4.637, 16.435], [7.216, 3.349, 19.123], [7.383, 6.093, 18.63], [9.139, 9.972, 21.636], [9.856, 9.589, 17.868], [9.039, 7.675, 15.033], [6.743, 8.22, 23.653], [7.812, 8.391, 19.554], [1.748, 5.26, 15.856], [1.49, 1.224, 23.651], [4.901, 9.444, 17.745], [10.423, 6.297, 15.427], [7.256, 8.762, 16.732], [3.936, 4.72, 23.595], [9.183, 1.216, 23.596], [6.2, 5.81, 16.047], [2.768, 1.217, 19.117], [6.134, 0.019, 15.96], [7.964, 1.334, 13.054], [3.688, 0.689, 16.026], [2.999, 8.971, 15.61], [0.851, 8.059, 16.063], [2.225, 9.775, 17.69], [10.517, 5.714, 13.581], [6.832, 7.42, 14.731], [6.027, 1.433, 14.479], [2.174, 3.222, 17.766], [2.29, 4.544, 13.333], [1.085, 1.171, 13.542], [8.08, -0.188, 14.861], [4.07, 4.079, 15.207], [10.336, 8.243, 20.014], [4.337, 9.516, 11.367], [6.15, 3.805, 14.661], [4.433, 0.284, 13.121], [2.072, 1.317, 16.881]]}, "notes_on_the_results": {"known_limit": "Where our DFT code holds a lanthanide's 4f shell in the core, it uses pslibrary's PAW files with an added f projector. That projector was set by agreement with VASP, so a repeat in VASP isn't wholly independent. "}, "run_times": ["melt and quench of 2 cells with the learned potential PET-MAD, 64 runs (165 atoms): 2,221 to 6,675 s each on 4 vCPUs (AMD EPYC, Intel Xeon).", "r²SCAN relaxation in our DFT code, 128 runs (165 atoms): 161 to 1,222 s each on 16 vCPUs (AMD EPYC, Intel Xeon).", "HSE06 single point in our DFT code, 4 runs (165 atoms): 526 to 1,057 s each on 16 vCPUs (AMD EPYC, Intel Xeon)."]}